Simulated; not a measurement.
{"title": "On fluorinated rutile SnO₂(110), with 9.3 F per nm², one Sn atom takes 2 py", "sort": "ligand addition", "process": "A model of a step in thermal atomic layer etching. Materials and reagents are varied systematically, so this pair needn't be a known or workable etch.", "surface": "fluorinated rutile SnO₂(110), with 9.3 F per nm². The reacting atom is one of the top Sn atoms, chosen for its bonds to F. It starts with 5 O and 1 F as neighbours, of which 1 F is terminal.", "notation": "Each energy is that of its equation's right side less the left, so it's negative where energy is released. What isn't in square brackets is a gas. py is pyridine.", "series": [{"series": "On fluorides and fluorinated surfaces, a metal atom takes 2 py", "what_changes": "the surface", "here": "fluorinated rutile SnO₂(110), with 9.3 F per nm²"}, {"series": "On fluorinated rutile SnO₂(110), with 9.3 F per nm², one Sn atom takes 2 of a neutral base", "what_changes": "the ligand", "here": "py"}, {"series": "On fluorinated rutile SnO₂(110), with 9.3 F per nm², one Sn atom takes one py after another", "what_changes": "their number", "here": 2}], "method": {"slab": "The slab was cut from the bulk crystal, with 4 trilayers, of which the lowest 2 are held. Some of the top layer's O were each exchanged for two F, at places that were sought with the learned potential PET-MAD and ranked in r²SCAN+rVV10. Its back has the same ending, which is held too. For this record DFT relaxed all but the 78 held atoms of the slab's 156 (Sn₄₈O₈₄F₂₄), in a periodic cell of 11.71 by 11.71 Å at 70° (1.29 nm²) that is 35 Å high.", "dft": "Plane-wave PAW DFT in our DFT code, with a cutoff of 570 eV (around which the plane waves fade out), the Γ point alone, Gaussian smearing of 0.02 eV and a dipole correction. Each gas is one molecule in a box, at the same cutoff. Structures were converged on r²SCAN+rVV10's own forces, to 0.03 eV/Å unless a doubt says otherwise, by our optimiser, in which a learned potential only chooses the next point. Each energy is then a single point with a search for lower electronic states, magnetic ones included. The values in HSE06-D3(BJ), rev-vdW-DF2, RPBE and ωB97M-V are such single points on r²SCAN+rVV10's structures, and not those methods' own minima or saddles. RPBE has no dispersion term, so can put a state that dispersion binds, as it does a large adsorbed molecule, far too high.", "search": "Each changed surface was searched with the potential PET-MAD-S 1.6, learned from r²SCAN without spin, with D3(BJ) added, in 240 to 768 relaxations from random starts, short hot dynamics, ligands placed anew and hops of anions. Only forms in which every ligand is whole and bonded to the reacting atom, and no other metal atom has moved by over 1.6 Å, were counted. Those counts include a deeper search, from new starts and with more moves of anions, for the surface without its Sn atom and 4 F. The vacancy was also searched without the limit on moves, which gained 0.1 eV at most. More starts were then made from these states' forms and their relatives' (with other ligands, or more or fewer, on this slab or a like one), and most were first relaxed and ranked with a second learned potential. Such a start led DFT to the given form of [the surface with 1 py on its Sn atom]. This record's counts and times leave out that ranking, and the starts that weren't kept. Molecules' shapes and spins were searched with the learned potential OrbMol-v2. DFT relaxed the lowest one or few of each, and its own lowest is given. A lower form may exist."}, "known_errors": ["This sort of step hasn't been checked against measurements on surfaces.", "A search with twice the effort and another seed led DFT to a form of one of the changed surfaces over 0.1 eV lower in 11 of 46 repeated cases (by up to 1.33 eV). Those repeats were made without any deeper search. On halides, slabs with 1.5 to 2.1 times the atoms changed 12 cases' energies by 0.076 eV on average (2.1% of their mean size), and by at most 0.22. VASP, on the same structures and where it found the same total moments, changed 26 cases' energies by 0.035 eV on average (1.3% of their mean size), and by at most 0.18. A finer k-mesh changed 24 cases' energies by 0.007 eV on average (0.2% of their mean size), and by at most 0.08.", "With two or more ligands on the atom, one search alone can miss a far lower form. ", "Molecules and crystals passed our check of the changes between like cases, against measured or tabulated enthalpies, which include the vibrations that these energies lack. r²SCAN+rVV10's mean errors, with their shares of the enthalpies' mean size, were 0.17 eV (5%) for 19 sublimations of halides, 0.10 eV (9%) for 13 gaseous dimers and adducts, 0.31 eV (33%) for 9 gas reactions that each exchange two to four F for Cl (half of it from InF₃ alone) and 0.33 eV (35%) for 4 reactions that form gaseous acetylacetonates. In the first two groups its values mostly lie above the enthalpies. On r²SCAN+rVV10's structures the four shares were 4, 8, 50 and 52% in HSE06-D3(BJ); 11, 10, 39 and 46% in rev-vdW-DF2; 43, 42, 41 and 53% in RPBE; 4, 5, 35 and 24% in ωB97M-V.", "Energies are electronic ones, extrapolated to no smearing, with no zero-point, thermal or entropy terms and no spin–orbit coupling. They hold for this slab and coverage, and the slab's size wasn't varied for this case.", "These are differences between minima. No barrier was calculated, nor any decomposition of the ligands, and each gas is the one written molecule, though some would condense or form larger ones."], "doubts": ["Binding on this face changes with the number of layers. On the bare slab, split water is bound about 0.1 eV (6%) more weakly than with five or six."], "values": [{"quantity": "energy for the atom to leave as its plain halide", "definition": "[the starting surface] → [the surface without its Sn atom and 4 F] + SnF₄", "eV": {"r²SCAN+rVV10": 5.96, "HSE06-D3(BJ)": 5.73, "rev-vdW-DF2": 4.69, "RPBE": 2.67, "ωB97M-V": 5.98}, "agreement": "The 4 methods with dispersion agree on the sign, and span 1.29 eV, or 22% of r²SCAN+rVV10's value. RPBE, without dispersion, has the same sign as r²SCAN+rVV10."}, {"quantity": "energy of the whole removal from this site", "definition": "[the starting surface] + 2 pyridine → [the surface without its Sn atom and 4 F] + SnF₄(py)₂", "eV": {"r²SCAN+rVV10": 3.19, "HSE06-D3(BJ)": 3.21, "rev-vdW-DF2": 2.26, "RPBE": 1.09, "ωB97M-V": 3.36}, "agreement": "The 4 methods with dispersion agree on the sign, and span 1.10 eV, or 34% of r²SCAN+rVV10's value. RPBE, without dispersion, has the same sign as r²SCAN+rVV10."}], "notes": ["In 144 relaxations, from the site as it was prepared, the potential found no minimum for the Sn atom with 2 py on it, or for a state on the way to it. Most often a ligand was no longer bonded to the reacting atom. So the values that need it aren't given.", "In the search for the surface with 1 py on its Sn atom, the learned potential met a form 0.82 eV below the given one, in which a ligand was no longer bonded to the reacting atom, and which DFT didn't calculate. That form was passed over, so the state may be metastable.", "With 1 py, 1 of the surface's own F has gone to a new site, and that state's energy includes this, on which the methods can differ much."], "states": {"about": "All of these are r²SCAN+rVV10's, unless a key names another method. An atom's number is its place in the cell, and a bonded neighbour is any atom within about 1.3 times the sum of the covalent radii. A slab's gap and edges are those of the whole thin slab at its k-points, surface states and underside included, so they aren't the material's own. Where a molecule has no bound empty level, its LUMO is a state of its box. The dipole is the whole cell's, and is positive where its positive end is on top. Numbers differ from state to state. Positions are those of the reacting atom, its ligands and their bonded neighbours, or of the atoms around a vacancy, with the vacuum along +z.", "each": [{"state": "the starting surface", "formula": "Sn₄₈O₈₄F₂₄", "bonded_neighbours_Å": {"Sn139": "F151 1.90, O109 2.09, O123 2.09, O131 2.09, O127 2.09, O121 2.09"}, "bonds_that_tie_it_to_the_surface_Å": {"Sn139": [2.09, 2.09, 2.09, 2.09, 2.09]}, "bader_charges_e": {"Sn139": 2.65}, "gap_eV": {"r²SCAN+rVV10": 2.17, "HSE06-D3(BJ)": 3.29}, "band_edges_from_the_vacuum_eV": {"r²SCAN+rVV10": {"highest_filled": -9.93, "lowest_empty": -7.76}, "HSE06-D3(BJ)": {"highest_filled": -10.93, "lowest_empty": -7.64}}, "dipole_e_Å": -0.01, "positions_Å": "O109 7.16 0.92 16.07; O121 9.24 0.74 18.04; O123 6.62 -1.09 18.04; O127 5.08 1.10 18.04; O131 7.70 2.94 18.04; Sn139 7.16 0.92 18.15; F151 7.16 0.92 20.05"}, {"state": "the surface with 1 py on its Sn atom", "formula": "Sn₄₈C₅H₅NO₈₄F₂₄", "other_starts_relaxed_by_dft_lie_higher_by_eV": [1.24, 1.24, 1.26, 1.27], "bonded_neighbours_Å": {"Sn139": "O131 2.04, O123 2.07, O109 2.08, O127 2.08, O121 2.09, N157 2.20"}, "bonds_that_tie_it_to_the_surface_Å": {"Sn139": [2.04, 2.07, 2.08, 2.08, 2.09]}, "ligands'_bonds_to_metal_atoms_Å": ["py: N157–Sn139 2.20"], "rise_from_its_starting_place_Å": -0.02, "bader_charges_e": {"Sn139": 2.56, "N157": -1.38, "sum over the ligands": 0.25}, "gap_eV": {"r²SCAN+rVV10": 1.6, "HSE06-D3(BJ)": 2.2}, "dipole_e_Å": 1.22}, {"state": "pyridine", "formula": "C₅H₅N", "bader_charges_e": {"N1": -1.24}}, {"state": "the surface without its Sn atom and 4 F", "formula": "Sn₄₇O₈₄F₂₀", "other_starts_relaxed_by_dft_lie_higher_by_eV": [0.21, 0.46], "bonded_neighbours_Å": {"O109": "Sn85 1.97, Sn90 1.98", "O121": "Sn135 1.94, Sn143 1.95", "O131": "Sn136 1.94, Sn143 1.95", "O123": "Sn139 1.95, Sn133 1.95", "O127": "Sn139 1.95, Sn134 1.95", "Sn139": "O123 1.95, O127 1.95, O110 2.01, O126 2.16, O129 2.16", "Sn143": "O131 1.95, O121 1.95, O111 2.01, O122 2.11, O132 2.11", "Sn133": "O123 1.95, O128 2.04, O117 2.05, O115 2.06, F144 2.09, F149 2.15"}, "gap_eV": {"r²SCAN+rVV10": 1.68, "HSE06-D3(BJ)": 2.74}, "dipole_e_Å": 1.01, "positions_Å": "O109 7.17 0.92 16.01; O121 9.44 0.78 18.42; O123 6.51 -1.29 18.44; O127 4.86 1.07 18.44; O131 7.81 3.11 18.42; Sn133 7.75 -2.73 18.02; Sn139 4.66 -0.83 18.03; Sn143 9.67 2.67 18.02"}, {"state": "SnF₄(py)₂", "formula": "SnC₁₀H₁₀N₂F₄", "other_starts_relaxed_by_dft_lie_higher_by_eV": [0.08], "bonded_neighbours_Å": {"Sn1": "F5 1.95, F2 1.95, F3 1.95, F4 1.95, N6 2.23, N17 2.23"}, "bader_charges_e": {"Sn1": 2.7, "F2": -0.76, "F3": -0.76, "F4": -0.76, "F5": -0.76, "N6": -1.35, "N17": -1.35}, "homo_lumo_gap_eV": {"r²SCAN+rVV10": 4.85, "HSE06-D3(BJ)": 5.74}, "positions_Å": "Sn1 8.74 12.00 8.89; F2 7.89 10.69 7.73; F3 7.25 11.87 10.14; F4 9.66 13.21 10.12; F5 10.17 12.23 7.59; N6 9.80 10.31 9.88; C7 9.61 9.06 9.45; C8 10.24 7.99 10.05; C9 11.10 8.22 11.11; C10 11.30 9.52 11.55; C11 10.63 10.55 10.91; H12 8.92 8.96 8.62; H13 10.06 6.98 9.68; H14 11.61 7.40 11.60; H15 11.96 9.75 12.38; H16 10.73 11.59 11.19; N17 7.68 13.69 7.91; C18 8.21 14.29 6.84; C19 7.58 15.34 6.20; C20 6.36 15.78 6.70; C21 5.81 15.16 7.81; C22 6.50 14.11 8.40; H23 9.17 13.88 6.51; H24 8.04 15.80 5.34; H25 5.84 16.60 6.22; H26 4.86 15.47 8.23; H27 6.14 13.57 9.26"}, {"state": "SnF₄", "formula": "SnF₄", "bonded_neighbours_Å": {"Sn1": "F5 1.88, F4 1.88, F2 1.88, F3 1.88"}, "bader_charges_e": {"Sn1": 2.72, "F5": -0.68}}]}, "run_times": ["r²SCAN+rVV10 relaxation in our DFT code, with the learned potential PET-MAD choosing the steps, 11 runs (151 to 167 atoms): 72 to 784 s each on 16 vCPUs (AMD EPYC, AMD EPYC 9755, Intel Xeon).", "r²SCAN+rVV10 single point in our DFT code, with a search for lower electronic states, 11 runs (151 to 167 atoms): 98 to 426 s each on 16 vCPUs (AMD EPYC, AMD EPYC 9755, Intel Xeon).", "search for low forms with the learned potential PET-MAD and D3(BJ), 6 runs (151 to 167 atoms): 1,594 to 5,797 s each on 16 vCPUs (AMD EPYC, Intel Xeon).", "search for low forms with the learned potential PET-MAD and D3(BJ) (156 atoms): 2,001 s on 32 vCPUs (Intel Xeon).", "rev-vdW-DF2 single point in our DFT code, with a search for lower electronic states, 4 runs (151 to 167 atoms): 67 to 197 s each on 16 vCPUs (AMD EPYC, AMD EPYC 9755, Intel Xeon).", "RPBE single point in our DFT code, with a search for lower electronic states, 4 runs (151 to 167 atoms): 55 to 148 s each on 16 vCPUs (AMD EPYC, AMD EPYC 9755, Intel Xeon).", "HSE06-D3(BJ) single point in our DFT code, with a search for lower electronic states (156 atoms): 15 s on one H200.", "ωB97M-V single point in our DFT code, with a search for lower electronic states (156 atoms): 35 s on one H200.", "HSE06-D3(BJ) single point in our DFT code, with a search for lower electronic states (167 atoms): 21 s on one H100.", "ωB97M-V single point in our DFT code, with a search for lower electronic states (167 atoms): 56 s on one H100.", "search for a molecule's low forms with the learned potential OrbMol-v2, 3 runs (5 to 27 atoms): 13 to 130 s each on 8 vCPUs (AMD EPYC, Intel Xeon).", "r²SCAN+rVV10 relaxation of a molecule in our DFT code, with the learned potential OrbMol-v2 choosing the steps, 4 runs (5 to 27 atoms): 15 to 208 s each on 16 vCPUs (AMD EPYC, Intel Xeon).", "r²SCAN+rVV10 single point of a molecule in our DFT code, with a search for lower electronic states, 2 runs (5 to 11 atoms): 35 to 74 s each on 8 vCPUs (AMD EPYC).", "rev-vdW-DF2 single point of a molecule in our DFT code, with a search for lower electronic states, 2 runs (5 to 11 atoms): 20 to 30 s each on 8 vCPUs (AMD EPYC).", "RPBE single point of a molecule in our DFT code, with a search for lower electronic states, 2 runs (5 to 11 atoms): 10 to 16 s each on 8 vCPUs (AMD EPYC).", "HSE06-D3(BJ) single point of a molecule in our DFT code, with a search for lower electronic states (11 atoms): 37 s on 8 vCPUs (AMD EPYC).", "ωB97M-V single point of a molecule in our DFT code, with a search for lower electronic states (11 atoms): 92 s on 8 vCPUs (AMD EPYC).", "HSE06-D3(BJ) single point in our DFT code, with a search for lower electronic states, 2 runs (151 atoms): 732 to 964 s each on 16 vCPUs (AMD EPYC, Intel Xeon).", "ωB97M-V single point in our DFT code, with a search for lower electronic states, 2 runs (151 atoms): 1,204 to 1,850 s each on 16 vCPUs (AMD EPYC, Intel Xeon).", "r²SCAN+rVV10 single point of a molecule in our DFT code, with a search for lower electronic states, 2 runs (27 atoms): 91 to 187 s each on 16 vCPUs (Intel Xeon).", "rev-vdW-DF2 single point of a molecule in our DFT code, with a search for lower electronic states (27 atoms): 103 s on 16 vCPUs (Intel Xeon).", "RPBE single point of a molecule in our DFT code, with a search for lower electronic states (27 atoms): 51 s on 16 vCPUs (Intel Xeon).", "HSE06-D3(BJ) single point of a molecule in our DFT code, with a search for lower electronic states (27 atoms): 13 s on one H100.", "ωB97M-V single point of a molecule in our DFT code, with a search for lower electronic states (27 atoms): 36 s on one H100.", "HSE06-D3(BJ) single point of a molecule in our DFT code, with a search for lower electronic states (5 atoms): 10 s on one H200.", "ωB97M-V single point of a molecule in our DFT code, with a search for lower electronic states (5 atoms): 13 s on one H200."]}